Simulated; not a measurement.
{"formula": "AgIn4AlTe8", "space_group": "P-42m", "property": "refractive index and optical absorption", "method": {"name": "r²SCAN+rVV10 by independent particles, moved to HSE06's gap, without excitons, local fields, phonons or spin–orbit coupling", "program": "dft", "known_error": "In our tests on 54 crystals with direct gaps over 1.2 eV, it missed the refractive index measured below the gap by 3% on average, while Abbe numbers were about a quarter too high, and absorption near the edge was often only half the measured."}, "notes": ["If p, d or f levels of Te form a band edge, spin–orbit coupling mixes them, which can shrink the spread between polarisations.", "The onsets share the error of HSE06's gap. In our tests on 80 compounds of Cu or Ag, HSE06 missed the measured gap by 0.35 eV on average, and was usually too narrow.", "The remaining notes are on the crystal's structure and ground state.", "r²SCAN+rVV10 puts Cu's and Ag's filled d levels too high, so such a compound's gap is typically 0.6 to 1.1 eV too narrow, and can close.", "With spin–orbit coupling a gap in r²SCAN+rVV10 is usually too narrow, so it needn't be nearer the real one than the gap without."], "caution": "Some of these results are doubtful; see the notes after them.", "values": {"refractive_index_at_long_wavelengths": 2.95, "electronic_permittivity": 8.71, "refractive_index_at_589_nm": 3.33, "refractive_index_at_589_nm_by_polarisation": {"across c": 3.2, "along c": 3.58}, "birefringence_at_long_wavelengths": 0.073, "birefringence_at_589_nm": 0.381, "abbe_number": null, "onset_of_direct_absorption_at_1_per_μm_eV": 1.29, "onset_above_band_gap_eV": 0.08, "onset_of_direct_absorption_at_10_per_μm_eV": 2.35, "direct_absorption_at_589_nm_per_μm": 8.6, "efficiency_of_an_ideal_solar_cell_0.5_μm_thick_by_direct_absorption_percent": 30.2}, "structure": {"cell": {"a": 6.226, "c": 12.391}, "sites": [["Ag", "1a", 0, 0, 0], ["In", "4m", 0, 0.5, 0.2494], ["Al", "1b", 0.5, 0.5, 0.5], ["Te", "4n", 0.2373, 0.2373, 0.3963], ["Te", "4n", 0.2709, 0.2709, 0.8852]], "relaxed_in": "r²SCAN+rVV10", "starting_structure": "a calculated one, made by putting other elements into a structure from the Materials Project or the Crystallography Open Database and relaxing it with the learned potential PET-OMat"}, "ground_state": {"method": "r²SCAN+rVV10", "program": "dft", "energy_above_hull_meV_per_atom": 8, "magnetic_order": "none"}, "notes_on_the_results": {"notes": ["Every transition is moved up by 0.37 eV, which makes the least direct gap 1.21 eV, as in HSE06. That is also its band gap.", "The transition across r²SCAN+rVV10's least direct gap, at Γ, is allowed: its Kane energy 2|p|²/m is 2.86 eV, as a mean over polarisations (4.3 across c and 0.00 along c). That is summed over the 2 transitions within about 0.03 eV of the lowest.", "Some polarisation reaches 1 per μm at 1.25 eV, and at 1.54 eV all of them do, a spread of 0.30 eV. By axis, it is first reached at 1.25 eV across c and 1.54 eV along c.", "Up to 8 eV, the mean ε₂, smoothed by 0.1 eV, has a peak of 12 at 4.7 eV.", "Light of 589 nm lies above the direct gap, so the index there is the real part of a complex one, which we haven't tested and which can change fast with the wavelength. The mean index rises by 0.1830 from 656 to 486 nm, for an Abbe number of 12.7, which doesn't count, since the crystal absorbs at or near those wavelengths.", "Sunlight (AM1.5G) offers 39.5 mA/cm² above the band gap of 1.21 eV, of which a film 500 nm thick on a mirror, with no reflection at its front, absorbs 35.9. With only the radiative loss of a perfect absorber with that gap, a film's efficiency would be 30.2%.", "Spin–orbit coupling, which is left out, narrows the least direct gap by 0.21 eV, and may move the onsets by as much. The absorption at 589 nm could then be much stronger."]}, "run_times": {"this_property": ["HSE06 single point with band energies (14 atoms, 75 k-points, bands at 5 k-points): 39 s on 32 vCPUs (AMD EPYC).", "HSE06 single point (14 atoms, 75 k-points): 31 s on 32 vCPUs (AMD EPYC).", "r²SCAN+rVV10 single point with independent-particle optics (14 atoms, 64 k-points, 184 bands, k·p interpolation between the k-points): 2.1 min on 4 vCPUs (AMD EPYC).", "r²SCAN+rVV10 single point with independent-particle optics (14 atoms, 64 k-points, 1 k-point for the optics, 24 empty bands): 58 s on 4 vCPUs (AMD EPYC).", "Together these used 49 vCPU-minutes."]}}